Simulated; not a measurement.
{"formula": "CsGdS2", "space_group": "P6_3/mmc", "property": "relaxed structure and formation energy", "method": {"name": "r²SCAN+rVV10", "program": "dft", "known_error": "On compounds with a large volume per atom in our tests, it missed measured formation enthalpies by 0.06 eV per atom and volumes by 1.7% on average. Its competing phases and elements may have used one too. Put on one zero, their energies agreed within 0.13 meV per atom in nine of ten, but about one magnetic run in fifty ended in another state."}, "notes": ["A learned potential took the relaxation's first steps, and DFT finished it. No distortion of lower symmetry was looked for, except any that an order of spins or orbitals brings, so the crystal may be unstable against one.", "The hull is built from a list of measured and predicted phases of these elements, in the same method. Most of those were relaxed by a learned potential and then loosely by DFT, which in a few left the potential's cell as it was.", "Its gap is called direct or indirect in the zone of the magnetic cell, which is twice as large as the crystal's primitive cell and folds its bands.", "The gap in r²SCAN+rVV10 is typically 20 to 30% too narrow, by our tests.", "r²SCAN+rVV10 can choose the wrong magnetic order, or give one to a crystal that really has none."], "structure": {"cell": {"a": 4.104, "c": 16.028}, "sites": [["Cs", "2c", "1/3", "2/3", 0.25], ["Gd", "2a", 0, 0, 0], ["S", "4f", "1/3", "2/3", 0.5924]], "relaxed_in": "r²SCAN+rVV10", "before_relaxation": {"source": "a measured one from the Crystallography Open Database", "space_group": "P6_3/mmc", "cell": {"a": 4.115, "c": 16.014}, "sites": [["Cs", "2c", "1/3", "2/3", 0.25], ["Gd", "2a", 0, 0, 0], ["S", "4f", "1/3", "2/3", 0.5996]]}}, "values": {"formation_energy_eV_per_atom": -2.14, "energy_above_hull_meV_per_atom": 0, "cohesive_energy_eV_per_atom": 4.95, "band_gap_eV": 2.54, "gap_is_direct": true, "least_direct_gap_eV": 2.54, "density_g_per_cm3": 5.03, "volume_Å3_per_atom": 29.22, "magnetic_order": "antiferromagnetic", "kind_of_order_is_decided_in_this_method": true, "net_moment_μB_per_formula_unit": 0.0, "dimensions_of_bonding": 3, "is_polar": false, "nearest_neighbours_Å": {"Gd–S": 2.79, "Cs–S": 3.46}, "neighbours": {"Cs": "6 S at 3.46 Å [distorted CsS₆ trigonal prism]", "Gd": "6 S at 2.79 Å [GdS₆ octahedron, angles 85 to 95°]", "S": "3 Gd at 2.79 Å and 3 Cs at 3.46 Å"}, "lowest_mixture_of_other_formulas": [{"formula": "Gd2S3", "space_group": "Pnma", "share_of_atoms": 0.625, "formation_energy_eV_per_atom": -2.392, "structure_is_from": "the Materials Project"}, {"formula": "Cs2S", "space_group": "Pnma", "share_of_atoms": 0.375, "formation_energy_eV_per_atom": -1.279, "structure_is_from": "the Materials Project"}], "energy_above_that_mixture_meV_per_atom": -165}, "measured": ["Measured at 293 K: a = 4.115 Å and c = 16.014 Å (Delacotte et al., Chemistry of Materials, 2022; COD 4004082). The relaxed volume is 0.5% smaller. In the measured cell, the relaxed fractional coordinates put every atom within 0.12 Å of its measured place.", "Measured: volume 29.35 Å³/atom (293 K, diffraction)."], "notes_on_the_results": {"notes": ["Through its 6 S, Gd shares edges with 6 Gd. That count leaves out Cs.", "The formation energy is relative to bcc Cs, ferromagnetic hcp Gd and orthorhombic S₈.", "Another structure of this formula, a measured one (COD 4004081) in space group R-3m, lies 3 meV per atom above the crystal, which counts as a tie, and has nearly the same volume.", "The relaxed crystal is itself among the listed phases, and the Materials Project or the COD lists a sample in its space group."]}, "run_times": {"relaxation_and_ground_state": ["r²SCAN+rVV10 single point, 10 runs (spin-polarised): from 14 s (8 atoms, 72 k-points) to 24 s (16 atoms, 36 k-points, light settings) on 4 vCPUs (AMD EPYC), summing to 2.9 min.", "r²SCAN+rVV10 single point, 2 runs (spin-polarised): 14 s (16 atoms, 150 k-points) and 22 s (32 atoms, 24 k-points, light settings) on 16 vCPUs (AMD EPYC).", "r²SCAN+rVV10 relaxation (8 atoms, 72 k-points, spin-polarised, 4 steps): 9 s on 16 vCPUs (AMD EPYC).", "r²SCAN+rVV10 single point with band energies, 2 runs (16 atoms, 150 k-points, spin-polarised): 23 s (bands at 15 k-points) and 27 s (bands at 44 k-points) on 16 vCPUs (AMD EPYC).", "Together these used 37 vCPU-minutes."]}}